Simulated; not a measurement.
{"formula": "Tl3Er3ZrSe8", "space_group": "R-3m", "property": "effective masses", "method": {"name": "r²SCAN+rVV10 without spin–orbit coupling or phonons, as the bare bands' conductivity masses, averaged over each edge's carriers at 300 K", "program": "Our DFT code and BoltzTraP2 26.3.1", "known_error": "We have no test with 4f electrons in the core, and in our tests against HSE06 with spin–orbit coupling, r²SCAN's mean masses were 8% off for the electrons of 12 semiconductors and 13% off for the holes of nine, which were mostly too light."}, "notes": ["A carrier's mass is the harmonic mean over directions.", "The distance to the next band is the least at one k-point, among the states within 0.1 eV of the edge.", "Spin–orbit coupling on its heavy atoms can change the masses markedly.", "Real 4f levels, which are left out, can lie within the gap, and then take the place of a band edge.", "Coordinates of k are in the reciprocal axes of the conventional cell.", "The remaining notes are on the crystal's structure and ground state.", "Er is calculated as trivalent, with its 4f electrons held in the core, so their moment and levels are left out. Its PAW file is pslibrary's, regenerated with an added f projector that was set by agreement with VASP.", "Without spin–orbit coupling, a narrow gap in r²SCAN+rVV10 of a compound of Sb, Te, Hg or Tl can be too wide as well as too narrow.", "The ground state's values with spin–orbit coupling are our DFT code's without it, plus the changes that VASP finds in r²SCAN, since our DFT code can't add it with our PAW files that hold 4f electrons in the core."], "structure": {"cell": {"a": 8.042, "c": 23.246}, "sites": [["Tl", "9d", 0.5, 0, 0.5], ["Er", "9e", 0.5, 0, 0], ["Zr", "3a", 0, 0, 0], ["Se", "6c", 0, 0, 0.2653], ["Se", "18h", 0.161, 0.839, 0.0667]], "relaxed_in": "r²SCAN+rVV10", "starting_structure": "a calculated one from the Alexandria database"}, "values": {"electron_mass_mₑ": 0.79, "electron_masses_by_direction_mₑ": {"in the ab plane": 0.55, "along c": 6.3}, "electron_density_of_states_mass_mₑ": 1.1, "effective_density_of_conduction_states_at_300_K_per_cm3": 3e+19, "conduction_bottom_at": "zone-boundary point k = (0, 0, 1.5)", "distance_to_the_next_conduction_band_eV": 0.15, "hole_mass_mₑ": 0.31, "hole_masses_by_direction_mₑ": {"in the ab plane": 0.59, "along c": 0.16}, "hole_density_of_states_mass_mₑ": 0.37, "effective_density_of_valence_states_at_300_K_per_cm3": 5.7e+18, "valence_top_at": "zone-boundary point k = (0, 0, 1.5)", "distance_to_the_next_valence_band_eV": 0.72}, "ground_state": {"method": "r²SCAN+rVV10", "program": "our DFT code", "energy_above_hull_meV_per_atom": 11, "magnetic_order_without_4f_moments": "none"}, "run_times": {"this_property": ["Our DFT code, r²SCAN+rVV10 single point with band energies (15 atoms, 25 k-points, bands at 19 k-points): 31 s on 4 vCPUs (Intel Xeon).", "Our DFT code, r²SCAN+rVV10 single point with band energies, 5 runs (15 atoms, 25 k-points): from 25 s (bands at 109 k-points) to 79 s (bands at 320 k-points) on 16 vCPUs (Intel Xeon), summing to 4.0 min.", "BoltzTraP2, band interpolation and Boltzmann transport (15 atoms, 4 bands, 312 irreducible k-points): 6 s on 4 vCPUs (AMD EPYC).", "Together these used 67 vCPU-minutes."]}}